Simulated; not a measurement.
{"formula": "Al2O3", "crystal": "Al2O3", "space_group": "R-3c", "property": "how much a point defect lowers the lattice thermal conductivity", "of": {"defect": "As between the atoms", "charge": 3, "unpaired_electrons": 0, "masses_amu": {"As": 74.9}, "1e20_per_cm3_as_percent_of_the_atoms": 0.085}, "series": ["Defects between the atoms in Al2O3, at a charge of +3, as scatterers of heat", "As between the atoms in Al2O3, at each charge, as a scatterer of heat", "As between the atoms in different crystals, at a charge of +3, as a scatterer of heat"], "method": {"programs": "VASP 6.6.1 for the forces, phono3py 4.13 for three-phonon scattering and the Boltzmann equation, FourPhonon 1.3 for four-phonon scattering, and our own scripts for the sum over the three lowest branches, isotope scattering (by Tamura's formula), relaxations, force constants and T-matrix", "steps": ["The defect's spin and starting structure were taken from a separate search of ours in VASP, among several structures. By that search's energies in r²SCAN, set against HSE06's band edges, this is its stable charge for Fermi levels from 1.94 to 4.3 eV above the valence-band top, in a gap of 8.11 eV.", "It was relaxed in r²SCAN in supercells of 80 and 160 sites, and from r²SCAN's structure in HSE06 and in PBEsol in 80, each at that method's own lattice constants, in a uniform background charge. Its distances and stretching constants are given for the large supercell in r²SCAN, and for the small one in the other two.", "In each of those, force constants were calculated for the guest and its first neighbours, and for any far-moved or spin-bearing atoms and their neighbours, by moves of ±0.02 Å, with symmetry used for equivalent atoms. In r²SCAN's small supercell that was done for the nearest 24 atoms, out to about the second neighbours, and every method takes the outer ones' part from there. HSE06 and PBEsol take the change from the small supercell to the large one from r²SCAN. Further out, to about 8 Å, the change in the force constants comes from the defect's strain and the pure crystal's third-order constants.", "Each phonon's rate of scattering is the T-matrix's, which holds to all orders for one defect in an endless crystal (after Mingo and others, 2010). It's averaged over the defect's orientations, multiplied by the concentration, and added to the phonon's other rates. A rate that is given for a frequency is a weighted mean over the phonons within about 12% of it, each scaled to it as the fourth power (or within about 20% and as the square, for the pure crystal's). So near a sharp resonance it can be far from the rate at that very frequency. Mass and bonds interfere, so their separate parts don't add up to the whole. A resonance here is a frequency at which one scattering channel's phase shift rises through an odd multiple of π/2, where that channel scatters as strongly as it can. It may be sharp or very broad, and is counted only if the shift goes on by at least 0.1π before it falls back. The shifts are found with the crystal's spectrum smoothed over about 0.2% of its highest frequency, so a resonance that needs a sharper feature of that spectrum, such as a flat band's edge, isn't counted. In 200 tests on coarser grids of frequencies and wavevectors, 96% gave the same result within 3%. In the others the lowest resonance moved by up to 60%, or was found on only one grid.", "The pure crystal was relaxed in each method, at 0 K and with no thermal expansion. HSE06's was relaxed in r²SCAN with the hybrid's change in the forces and stress added, as found in a supercell of 80 atoms.", "Its harmonic force constants come from moving each atom by ±0.02 Å, in r²SCAN in a supercell of 160 atoms. HSE06's and PBEsol's are those, plus the method's own difference from r²SCAN in 80 atoms. Each supercell has one k-point, away from Γ, and a cutoff of 420 eV. The dipoles' long-range part has VASP's Born charges in PBEsol, and the electronic permittivity in r²SCAN from our DFT code. It's multiplied by 1.01 in HSE06 and 0.92 in PBEsol, as fitted to their distant force constants.", "Its third- and fourth-order constants were fitted to the forces in small, randomly shaken supercells, in r²SCAN and in PBEsol. HSE06 has no fit of its own. It takes r²SCAN's, with the third order multiplied by 0.99, the ratio of the two methods' cubic forces in one shaken supercell.", "The conductivity is the lattice's alone, with three-phonon, four-phonon and natural isotope scattering, and is a mean over directions unless one is named. Relaxation times were summed over a mesh of 2,535 wavevectors, except in the three lowest branches, which our own script summed over 6,000 distinct ones that crowd towards Γ. There the three- and four-phonon rates are interpolated, with the three-phonon ones near Γ calculated on meshes two and four times as fine. For longer waves than were calculated, both are taken to fall as the square of the frequency. What the full solution of the Boltzmann equation adds to the relaxation times' result was taken from a mesh of 441 wavevectors, and the tunnelling between branches was added."], "known_error": "This method missed our pass mark against measurements at 300 K. For 11 impurities that give few free carriers, r²SCAN's added thermal resistivity is typically off by a factor of 1.6, either way, where the mark was 1.5. The worst three are off by 2.5 to 3, and the conductivity itself typically by 22%. Of 21 pairs of their samples that differ clearly, 15 are in the right order. A twelfth impurity gave no result. No oxide or interstitial is in that check. It's much worse for dopants that give free carriers. For five in Si, 3C-SiC and GaN, the measured added resistivity is typically four times r²SCAN's, and can be far more, probably because the carriers' own scattering is left out. So these values aren't those of a crystal with that many free carriers. The change in the force constants is cut off beyond the nearest atoms, in every method alike. Against r²SCAN's own forces for a frozen sound wave, on ten dopants, that put the bonds' part of the scattering off by about 10% in the middle of the acoustic band, and by a typical factor of 1.5 (2.7 at worst) at the lowest frequencies tested, either way. Against published calculations of 12 defects, r²SCAN's added resistivity is within 40% for nine. For three shallow dopants it's about two to four times smaller than theirs, which we haven't explained."}, "results": {"r²SCAN": {"mean_conductivity_at_300_K_without_free_carriers_W_per_m_K": {"pure": 38.8, "1e17 per cm³": 38.8, "1e18 per cm³": 38.5, "1e19 per cm³": 35.9, "1e20 per cm³": 24.8, "1e21 per cm³": 11.7}, "defects_per_cm3_that_lower_it_by": {"a tenth": 1.4e+19, "half": 2.3e+20}, "with_1e20_defects_per_cm3": {"fall_at_300_K_percent": 36, "added_thermal_resistivity_at_300_K_m_K_per_kW": 15, "conductivity_at_300_K_with_part_of_the_scattering_W_per_m_K": {"the change of the bonds alone, as if the guest had no mass": 27.3}, "other_conductivities_W_per_m_K": {"across c, at 300 K": {"pure": 38.9, "with_defects": 25.0}, "along c, at 300 K": {"pure": 38.7, "with_defects": 24.5}, "at 200 K": {"pure": 76.0, "with_defects": 39.5}, "at 400 K": {"pure": 26.5, "with_defects": 19.0}, "at 600 K": {"pure": 16.7, "with_defects": 13.5}, "with boundaries that limit free paths to 20 nm, at 300 K": {"pure": 13.3, "with_defects": 9.1}, "with boundaries that limit free paths to 100 nm, at 300 K": {"pure": 22.5, "with_defects": 13.5}, "with boundaries that limit free paths to 1000 nm, at 300 K": {"pure": 32.2, "with_defects": 19.2}}, "below_which_half_of_the_heat_is_carried_by_relaxation_times_at_300_K": {"frequency_THz": {"pure": 5.1}, "free_path_nm": {"pure": 53}}, "mean_scattering_rates_of_phonons_at_300_K_per_ns": {"2 THz": {"by_the_defects": 2.4, "by_their_bonds_alone": 1.7, "in_the_pure_crystal": 33}, "3 THz": {"by_the_defects": 15, "by_their_bonds_alone": 8.5, "in_the_pure_crystal": 75}, "4 THz": {"by_the_defects": 78, "by_their_bonds_alone": 34, "in_the_pure_crystal": 130}, "6 THz": {"by_the_defects": 450, "by_their_bonds_alone": 350, "in_the_pure_crystal": 260}, "8 THz": {"by_the_defects": 370, "by_their_bonds_alone": 350, "in_the_pure_crystal": 360}, "12 THz": {"by_the_defects": 280, "by_their_bonds_alone": 290, "in_the_pure_crystal": 350}}}, "lowest_resonance": {"frequency_THz": 5.2}, "the_guest's_neighbours": [{"to": "3 O", "distance_Å": 1.76, "stretching_constant_eV_per_Å2": 21.4}, {"to": "1 Al", "distance_Å": 2.32, "stretching_constant_eV_per_Å2": 12.8}], "principal_stiffnesses_against_moving_that_atom_alone_eV_per_Å2": {"As": [37.3, 39.5, 39.5]}}, "HSE06": {"mean_conductivity_at_300_K_without_free_carriers_W_per_m_K": {"pure": 36.7, "1e17 per cm³": 36.6, "1e18 per cm³": 36.4, "1e19 per cm³": 34.1, "1e20 per cm³": 23.8, "1e21 per cm³": 11.4}, "defects_per_cm3_that_lower_it_by": {"a tenth": 1.5e+19, "half": 2.5e+20}, "with_1e20_defects_per_cm3": {"fall_at_300_K_percent": 35, "added_thermal_resistivity_at_300_K_m_K_per_kW": 15, "conductivity_at_300_K_with_part_of_the_scattering_W_per_m_K": {"the change of the bonds alone, as if the guest had no mass": 26.1}, "other_conductivities_W_per_m_K": {"across c, at 300 K": {"pure": 36.7, "with_defects": 24.0}, "along c, at 300 K": {"pure": 36.6, "with_defects": 23.5}, "at 200 K": {"pure": 71.3, "with_defects": 37.8}, "at 400 K": {"pure": 25.2, "with_defects": 18.2}, "at 600 K": {"pure": 15.9, "with_defects": 12.9}, "with boundaries that limit free paths to 20 nm, at 300 K": {"pure": 12.9, "with_defects": 8.92}, "with boundaries that limit free paths to 100 nm, at 300 K": {"pure": 21.5, "with_defects": 13.2}, "with boundaries that limit free paths to 1000 nm, at 300 K": {"pure": 30.5, "with_defects": 18.5}}, "below_which_half_of_the_heat_is_carried_by_relaxation_times_at_300_K": {"frequency_THz": {"pure": 5.1}, "free_path_nm": {"pure": 51}}, "mean_scattering_rates_of_phonons_at_300_K_per_ns": {"2 THz": {"by_the_defects": 2.6, "by_their_bonds_alone": 1.8, "in_the_pure_crystal": 35}, "3 THz": {"by_the_defects": 16, "by_their_bonds_alone": 9.2, "in_the_pure_crystal": 80}, "4 THz": {"by_the_defects": 84, "by_their_bonds_alone": 37, "in_the_pure_crystal": 140}, "6 THz": {"by_the_defects": 450, "by_their_bonds_alone": 370, "in_the_pure_crystal": 280}, "8 THz": {"by_the_defects": 360, "by_their_bonds_alone": 350, "in_the_pure_crystal": 380}, "12 THz": {"by_the_defects": 290, "by_their_bonds_alone": 290, "in_the_pure_crystal": 380}}}, "lowest_resonance": {"frequency_THz": 5.2}, "the_guest's_neighbours": [{"to": "3 O", "distance_Å": 1.76, "stretching_constant_eV_per_Å2": 21.8}], "principal_stiffnesses_against_moving_that_atom_alone_eV_per_Å2": {"As": [38.2, 40.8, 40.8]}}, "PBEsol": {"mean_conductivity_at_300_K_without_free_carriers_W_per_m_K": {"pure": 35.9, "1e17 per cm³": 35.9, "1e18 per cm³": 35.6, "1e19 per cm³": 33.3, "1e20 per cm³": 23.1, "1e21 per cm³": 10.9}, "defects_per_cm3_that_lower_it_by": {"a tenth": 1.4e+19, "half": 2.4e+20}, "with_1e20_defects_per_cm3": {"fall_at_300_K_percent": 36, "added_thermal_resistivity_at_300_K_m_K_per_kW": 15, "conductivity_at_300_K_with_part_of_the_scattering_W_per_m_K": {"the change of the bonds alone, as if the guest had no mass": 25.4}, "other_conductivities_W_per_m_K": {"across c, at 300 K": {"pure": 36.1, "with_defects": 23.4}, "along c, at 300 K": {"pure": 35.5, "with_defects": 22.5}, "at 200 K": {"pure": 69.5, "with_defects": 36.4}, "at 400 K": {"pure": 24.7, "with_defects": 17.7}, "at 600 K": {"pure": 15.6, "with_defects": 12.6}, "with boundaries that limit free paths to 20 nm, at 300 K": {"pure": 12.7, "with_defects": 8.75}, "with boundaries that limit free paths to 100 nm, at 300 K": {"pure": 21.2, "with_defects": 12.8}, "with boundaries that limit free paths to 1000 nm, at 300 K": {"pure": 29.9, "with_defects": 18.0}}, "below_which_half_of_the_heat_is_carried_by_relaxation_times_at_300_K": {"frequency_THz": {"pure": 5.0}, "free_path_nm": {"pure": 49}}, "mean_scattering_rates_of_phonons_at_300_K_per_ns": {"2 THz": {"by_the_defects": 2.8, "by_their_bonds_alone": 1.9, "in_the_pure_crystal": 36}, "3 THz": {"by_the_defects": 18, "by_their_bonds_alone": 9.9, "in_the_pure_crystal": 81}, "4 THz": {"by_the_defects": 110, "by_their_bonds_alone": 41, "in_the_pure_crystal": 140}, "6 THz": {"by_the_defects": 420, "by_their_bonds_alone": 370, "in_the_pure_crystal": 280}, "8 THz": {"by_the_defects": 340, "by_their_bonds_alone": 330, "in_the_pure_crystal": 360}, "12 THz": {"by_the_defects": 280, "by_their_bonds_alone": 290, "in_the_pure_crystal": 380}}}, "lowest_resonance": {"frequency_THz": 4.9}, "the_guest's_neighbours": [{"to": "3 O", "distance_Å": 1.79, "stretching_constant_eV_per_Å2": 18.6}], "principal_stiffnesses_against_moving_that_atom_alone_eV_per_Å2": {"As": [33.8, 35.4, 35.4]}}}, "agreement": "At 300 K, 1e20 of these defects per cm³ lower the mean conductivity by 36% in r²SCAN, 35% in HSE06 and 36% in PBEsol. So the methods agree closely on the added resistivity, whose largest value is 1.06 times the smallest. The lowest resonance is at 5.2 THz in r²SCAN, 5.2 THz in HSE06 and 4.9 THz in PBEsol.", "structure": {"host": {"cell_in_Å": {"r²SCAN": {"a": 4.754, "c": 12.98}, "HSE06": {"a": 4.751, "c": 12.973}, "PBEsol": {"a": 4.773, "c": 13.008}}, "sites_in_r²SCAN": [["Al", "12c", 0.0, 0.0, 0.1482], ["O", "18e", 0.3063, 0.0, 0.25]], "starting_structure": "a measured one from the Crystallography Open Database"}, "the_guest's_place_in_r²SCAN_as_fractions_of_the_cell": [0.0, 0.0, 0.209], "nearby_atoms_in_r²SCAN_in_Å_from_the_guest_with_x_along_a_and_y_in_the_plane_of_a_and_b": [["As", 0.0, 0.0, 0.0], ["O", -0.73, -1.45, 0.67], ["O", 1.62, 0.09, 0.67], ["O", -0.89, 1.36, 0.67], ["Al", 0.0, 0.0, -2.32], ["O", 0.97, 1.48, -1.74], ["O", -1.77, 0.1, -1.74], ["O", 0.79, -1.58, -1.74], ["Al", 2.45, 1.42, -0.34], ["Al", -2.45, 1.41, -0.34], ["Al", 0.01, -2.83, -0.34], ["Al", 0.0, 2.77, 1.44], ["Al", 2.4, -1.38, 1.44], ["Al", -2.4, -1.38, 1.44]]}, "notes": {"on all the methods": ["These values are for this defect alone, spread at random, with no clusters or precipitates. The higher concentrations may be far more than the crystal can dissolve.", "A charged defect comes with free carriers or with other defects that balance its charge, and their own scattering is left out, as is any heat that carriers conduct. For a shallow dopant, the free carriers can scatter more than the dopant does.", "The charge's pull on the ions is included only within the supercell. In 16 tests in r²SCAN, carrying it on to 11 Å by Coulomb's law typically raised the added resistivity by about 10% (from −4 to +21%), so it's probably a little low here, unless other charges screen that pull. The rates at the lowest frequencies typically rose by half, and at most nearly threefold, while some others fell. In 56 more tests it moved the lowest resonance by over 10% in about a tenth, and at most by a factor of two.", "Spin–orbit coupling is left out.", "In r²SCAN, the added resistivity at 1e20 per cm³ changes by 0.31% without the finest mesh of wavevectors, by relaxation times, and by 0.15% if the second neighbours' own force constants come from the strain alone.", "One of the pure crystal's shear moduli can be found from its long waves in two ways, which elasticity requires to agree. As speeds of sound, they differ by 7% in r²SCAN, probably from errors in the supercell's most distant force constants. ", "The pure crystal's own force constants and scattering rates were calculated once beforehand, in 304 core-hours, which the runs below leave out.", "VASP prints its BRMIX warning once in a charged cell's first, rough run, since that starts from neutral atoms' density. That one is harmless."]}, "run_times": ["r²SCAN relaxation in VASP, 3 runs (81 to 161 atoms): 233 to 1,540 s each on 16 vCPUs (AMD EPYC).", "r²SCAN force constants in VASP, 6 runs (81 to 161 atoms): 242 to 3,071 s each on 16 vCPUs (AMD EPYC, Intel Xeon).", "the change in the force constants, and the supercell's stability, 8 runs: 1 to 2 s each on 4 vCPUs (AMD EPYC, Intel Xeon).", "the T-matrix, and the Boltzmann equation in phono3py, 3 runs: 233 to 276 s each on 16 vCPUs (Intel Xeon).", "the scattering's phase shifts, for any resonances, 3 runs: 58 to 126 s each on 16 vCPUs (AMD EPYC).", "HSE06 relaxation in VASP (81 atoms): 557 s on 16 vCPUs (Intel Xeon).", "HSE06 force constants in VASP, 3 runs (81 atoms): 2,076 to 2,773 s each on 16 vCPUs (AMD EPYC, Intel Xeon).", "PBEsol relaxation in VASP (81 atoms): 120 s on 16 vCPUs (Intel Xeon).", "PBEsol force constants in VASP (81 atoms): 1,034 s on 16 vCPUs (Intel Xeon)."]}